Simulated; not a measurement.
{"material": "amorphous SiO₂/largely crystalline HfO₂ with an oxide layer of 75% B and 25% P", "family": "dipole layers between amorphous silica and largely crystalline hafnia", "design": {"dopant": "P", "codopant": "B", "share": 75}, "added_cations_1e14_per_cm2": {"B": 5.44, "P": 1.81}, "method": "Learned potentials made this structure. NEP89 quenched the two films, and PET-MAD relaxed them, and then, with every mass set to 25 u, melted the middle of the stack at 5000 K, held it at 3200 K for 4.5 ps, cooled it to 1400 K in 9 ps and then to 100 K, and relaxed it. r²SCAN at 500 eV (PAW, Γ point, dipole correction) then relaxed it for up to 12 steps, towards 0.12 eV/Å. Atoms tagged 0 stayed where the potentials put them, and those tagged 2 moved as one body. The undoped stacks' and crystalline oxides' values were calculated beforehand in the DFT code, with the same PAW files. A threshold shift is the vacuum step of a blank, which is the same stack with a layer of HfO₂, less this stack's. In trials with P alone, no chain of bonds joined the silica to the hafnia in 3 of 16 cells. The shift of such a cell is that of two separate faces with the oxide between them, and not of a bonded gate stack.", "check_against_measurements": "This method missed its check: for six elements, differences between mean shifts were 0.32 V off, where 0.25 was allowed and predicting no change gives 0.44. That supports a large change's direction, and not its size. The other quantities are unchecked. No measured shift was compared for B. No measured shift was compared for P.", "limits": "There is no silicon channel, gate metal or fixed charge, and the layer was put at the interface by hand. The potentials have no explicit long-range electrostatics. PET-MAD's energies favour large dipoles more than r²SCAN's do, so it probably exaggerates differences between layers. The slab's free faces can set its gap. The melt's height is fixed by an assumed volume for each oxide, which the added thickness mostly repeats.", "note": "This is one small glass. Its step scatters from glass to glass by 0.6 to 1.2 V, depending on the layer, so only the mean of many is a prediction. A state's shares are as the DFT code divides it among the atoms, and another division would give other shares.", "zero_of_the_shifts": "The blank only adds HfO₂ to HfO₂, which should shift nothing, yet its vacuum step lies 0.26 ± 0.05 V from that of the stack with no layer, for an unknown cause. So the zero of these shifts is unsure by about that much, and those from the blank were mostly more negative than the measured ones.", "threshold_shift_of_all_cells_V": {"mean": -0.31, "standard_error": 0.099, "cells": 124, "mean_from_the_stack_with_no_layer": -0.061}, "r2SCAN": {"vacuum_step_hafnia_less_silica_eV": -1.31, "slab_gap_eV": 4.068, "highest_filled_state_shares": {"O": 0.94, "Si": 0.0, "Hf": 0.04, "B": 0.01, "P": 0.0}, "lowest_empty_state_shares": {"O": 0.4, "Si": 0.0, "Hf": 0.6, "B": 0.0, "P": 0.0}, "threshold_shift_V": -0.38, "largest_force_left_eV_per_angstrom": 2.378, "dopants": {"B": {"effective_coordination_number": 2.94, "oxygen_bond_angstrom": 1.378, "share_of_its_oxygens_on_Si": 0.06, "share_of_its_oxygens_on_Hf": 0.69}, "P": {"effective_coordination_number": 3.98, "oxygen_bond_angstrom": 1.539, "share_of_its_oxygens_on_Si": 0.0, "share_of_its_oxygens_on_Hf": 0.75}}, "Si_O_Si_bridges": 47, "oxygens_on_one_Si": 2, "O_O_bonds": 0}, "structure_from_the_learned_potentials": {"cell_angstrom": [10.5, 10.5, 29.0], "elements": "O O O O O O O O O Si O O Si Si O Si Si Si O O O O O O O Si O O O O O Si O O O O O O O O O O Si Si Si O Si O O O Si O O O Si Si O O Si Si Si O Si O Si Si O O Si O Si Si O Hf O O O O O O O Hf Hf O O O Hf Hf O Hf O O O Hf Hf O Hf O O O Hf O O O O O O Hf O O O O Hf O O Hf O Hf Hf O O O O Hf O Hf O O O O O Hf O Hf Hf O Hf Hf O Hf O Hf O O B B O O O O O O P O B P O B O O O B O O B O", "tags": "1001000100101011101011011101100011011110001100100000001011101111101100002221211212211121211222111111121212112122211111221221121112222212212221221111111111111111111111", "positions_angstrom": [[2.36, 2.671, 10.165], [7.977, 2.748, 6.854], [0.426, 9.484, 7.436], [2.595, 9.838, 12.381], [2.584, 2.646, 5.726], [4.185, 0.449, 6.187], [9.515, 9.741, 5.249], [1.637, 5.839, 9.864], [2.039, 4.202, 7.752], [7.746, 1.691, 8.049], [0.052, 9.862, 12.196], [6.371, 1.012, 7.592], [2.554, 1.225, 9.44], [0.568, 9.525, 5.809], [6.107, 3.925, 12.64], [5.281, 4.971, 9.678], [1.502, 5.96, 11.47], [9.56, 9.828, 8.224], [6.372, 10.052, 10.193], [1.297, 8.131, 5.312], [8.576, 6.174, 10.074], [4.05, 0.639, 9.667], [8.597, 4.931, 5.612], [8.589, 8.192, 11.819], [7.48, 1.989, 9.637], [2.27, 2.947, 11.788], [0.085, 3.268, 6.224], [7.861, 5.854, 12.539], [5.631, 5.926, 11.002], [8.351, 9.051, 7.468], [9.152, 0.88, 8.054], [5.559, 10.349, 6.845], [3.72, 2.706, 12.467], [10.476, 6.336, 11.895], [2.138, 6.81, 7.488], [1.502, 0.244, 10.193], [9.601, 9.378, 9.757], [5.977, 1.536, 11.794], [1.788, 5.385, 15.784], [9.245, 4.48, 8.196], [2.243, 1.184, 7.878], [7.773, 6.522, 7.563], [8.912, 6.628, 11.585], [3.458, 8.484, 12.003], [9.147, 3.828, 6.688], [1.614, 5.299, 5.429], [5.169, 2.918, 11.811], [8.038, 7.598, 5.226], [1.598, 0.23, 5.476], [6.657, 4.666, 8.823], [1.607, 3.85, 6.234], [4.051, 5.562, 8.746], [10.165, 6.702, 6.592], [6.602, 9.758, 5.705], [7.036, 0.904, 10.779], [1.216, 6.734, 6.153], [1.328, 1.739, 12.36], [5.659, 7.478, 18.885], [4.897, 9.746, 9.612], [2.69, 1.112, 6.309], [6.28, 5.516, 12.47], [2.518, 7.131, 12.006], [9.237, 9.575, 11.321], [4.116, 8.641, 10.512], [1.354, 0.203, 11.814], [8.066, 5.465, 8.744], [4.908, 3.535, 10.321], [8.324, 0.375, 11.583], [8.619, 6.443, 6.19], [5.19, 9.317, 8.077], [2.451, 5.576, 8.5], [8.099, 9.102, 5.856], [5.575, 3.916, 21.956], [4.105, 7.417, 23.344], [2.809, 2.17, 23.719], [6.996, 5.602, 20.105], [5.252, 9.166, 23.769], [10.12, 2.451, 16.688], [0.964, 9.083, 15.079], [8.104, 3.918, 21.766], [5.51, 2.929, 17.262], [6.691, 5.666, 22.247], [1.441, 2.17, 22.244], [4.356, 5.012, 19.655], [9.202, 6.046, 19.468], [6.769, 9.375, 20.091], [1.442, 9.168, 22.241], [2.468, 3.885, 19.569], [0.003, 2.166, 23.77], [8.146, 0.434, 19.646], [2.851, 3.193, 15.441], [2.81, 9.171, 23.716], [2.808, 5.673, 23.718], [4.105, 0.417, 23.346], [1.089, 7.271, 15.896], [9.758, 1.369, 18.904], [5.86, 3.544, 19.085], [7.185, 6.544, 15.31], [0.353, 0.853, 15.114], [5.495, 9.064, 16.405], [5.371, 9.459, 18.398], [2.855, 7.418, 21.759], [3.943, 9.156, 19.802], [5.25, 5.666, 23.769], [0.525, 3.599, 18.668], [8.059, 5.67, 23.723], [7.074, 0.17, 17.892], [7.065, 0.103, 15.861], [0.325, 3.919, 21.957], [1.4, 9.224, 20.083], [0.326, 7.419, 21.956], [0.003, 9.168, 23.769], [9.356, 7.418, 23.349], [8.051, 8.908, 15.355], [3.932, 2.41, 19.233], [7.62, 7.535, 19.493], [9.199, 8.898, 19.596], [4.181, 9.572, 14.91], [4.104, 3.916, 23.347], [8.105, 0.418, 21.764], [1.563, 1.372, 17.882], [8.061, 2.17, 23.724], [8.106, 7.417, 21.765], [3.7, 2.181, 16.986], [1.75, 5.941, 20.033], [6.692, 2.169, 22.249], [3.376, 6.963, 17.787], [3.895, 0.265, 17.87], [0.712, 7.706, 17.721], [2.855, 0.419, 21.76], [5.577, 0.419, 21.957], [9.358, 0.417, 23.348], [0.326, 0.418, 21.953], [1.44, 5.67, 22.243], [3.823, 6.98, 19.701], [5.252, 2.167, 23.774], [6.693, 9.168, 22.246], [2.674, 0.374, 19.584], [5.579, 7.417, 21.956], [9.355, 3.918, 23.35], [8.06, 9.171, 23.722], [0.272, 7.583, 19.553], [2.852, 3.919, 21.762], [0.002, 5.669, 23.771], [9.83, 1.498, 15.686], [8.174, 5.076, 19.438], [1.799, 4.469, 12.069], [7.977, 7.57, 17.467], [6.791, 1.963, 20.065], [3.191, 7.805, 15.636], [8.533, 1.312, 15.384], [2.638, 0.256, 15.364], [8.221, 7.503, 15.958], [2.818, 4.045, 17.532], [5.838, 6.331, 15.059], [0.257, 2.233, 18.086], [5.435, 0.652, 14.944], [3.881, 6.996, 16.522], [4.524, 8.589, 13.207], [1.698, 2.077, 20.268], [9.574, 6.931, 15.586], [1.313, 10.382, 15.206], [5.488, 6.114, 13.767], [4.982, 6.276, 16.122], [2.429, 4.261, 16.169], [7.886, 4.036, 18.678]]}, "structure_after_r2SCAN": {"cell_angstrom": [10.5, 10.5, 29.0], "elements": "O O O O O O O O O Si O O Si Si O Si Si Si O O O O O O O Si O O O O O Si O O O O O O O O O O Si Si Si O Si O O O Si O O O Si Si O O Si Si Si O Si O Si Si O O Si O Si Si O Hf O O O O O O O Hf Hf O O O Hf Hf O Hf O O O Hf Hf O Hf O O O Hf O O O O O O Hf O O O O Hf O O Hf O Hf Hf O O O O Hf O Hf O O O O O Hf O Hf Hf O Hf Hf O Hf O Hf O O B B O O O O O O P O B P O B O O O B O O B O", "tags": "1001000100101011101011011101100011011110001100100000001011101111101100002221211212211121211222111111121212112122211111221221121112222212212221221111111111111111111111", "positions_angstrom": [[2.368, 2.617, 10.19], [7.977, 2.748, 6.854], [0.426, 9.484, 7.436], [2.606, 9.653, 12.313], [2.584, 2.646, 5.726], [4.185, 0.449, 6.187], [9.515, 9.741, 5.249], [1.573, 5.743, 9.83], [2.039, 4.202, 7.752], [7.746, 1.691, 8.049], [0.055, 9.838, 12.186], [6.371, 1.012, 7.592], [2.547, 1.179, 9.446], [0.568, 9.525, 5.809], [6.214, 3.848, 12.539], [5.28, 4.96, 9.674], [1.457, 5.863, 11.429], [9.56, 9.828, 8.224], [6.375, 10.007, 10.194], [1.297, 8.131, 5.312], [8.583, 6.223, 10.041], [4.039, 0.59, 9.678], [8.597, 4.931, 5.612], [8.58, 8.202, 11.82], [7.466, 1.97, 9.639], [2.276, 2.884, 11.807], [0.085, 3.268, 6.224], [7.893, 5.838, 12.486], [5.613, 5.885, 11.032], [8.351, 9.051, 7.468], [9.152, 0.88, 8.054], [5.559, 10.349, 6.845], [3.748, 2.815, 12.465], [10.469, 6.321, 11.866], [2.138, 6.81, 7.488], [1.498, 0.201, 10.193], [9.589, 9.372, 9.754], [5.913, 1.479, 11.751], [2.36, 4.091, 15.725], [9.245, 4.48, 8.196], [2.243, 1.184, 7.878], [7.773, 6.522, 7.563], [8.919, 6.649, 11.558], [3.456, 8.326, 11.914], [9.147, 3.828, 6.688], [1.614, 5.299, 5.429], [5.179, 2.898, 11.757], [8.038, 7.598, 5.226], [1.598, 0.23, 5.476], [6.657, 4.666, 8.823], [1.607, 3.85, 6.234], [4.051, 5.562, 8.746], [10.165, 6.702, 6.592], [6.602, 9.758, 5.705], [7.02, 0.872, 10.768], [1.216, 6.734, 6.153], [1.432, 1.626, 12.41], [6.232, 6.104, 18.81], [4.899, 9.71, 9.612], [2.69, 1.112, 6.309], [6.334, 5.45, 12.454], [2.542, 6.969, 11.912], [9.239, 9.581, 11.319], [4.13, 8.548, 10.44], [1.405, 0.106, 11.819], [8.066, 5.465, 8.744], [4.908, 3.508, 10.27], [8.313, 0.374, 11.583], [8.619, 6.443, 6.19], [5.19, 9.317, 8.077], [2.451, 5.576, 8.5], [8.099, 9.102, 5.856], [6.161, 2.532, 21.853], [4.692, 6.033, 23.241], [3.396, 0.786, 23.616], [7.59, 4.212, 19.991], [5.838, 7.782, 23.666], [10.657, 1.082, 16.605], [1.462, 7.733, 14.846], [8.691, 2.534, 21.663], [6.13, 1.653, 17.201], [7.278, 4.282, 22.144], [2.027, 0.785, 22.141], [4.937, 3.665, 19.58], [9.784, 4.674, 19.337], [7.361, 7.996, 19.99], [2.028, 7.784, 22.138], [3.053, 2.514, 19.439], [0.589, 0.782, 23.667], [8.721, -0.934, 19.56], [3.467, 1.913, 15.342], [3.397, 7.787, 23.613], [3.395, 4.288, 23.615], [4.691, -0.968, 23.243], [1.522, 5.929, 15.707], [10.317, 0.007, 18.822], [6.459, 2.199, 19.023], [7.572, 5.28, 15.316], [0.647, -0.564, 14.963], [6.041, 7.722, 16.3], [5.944, 8.074, 18.333], [3.441, 6.034, 21.656], [4.56, 7.833, 19.765], [5.836, 4.282, 23.666], [1.104, 2.224, 18.56], [8.646, 4.285, 23.62], [7.62, -1.178, 17.811], [7.472, -1.158, 15.84], [0.911, 2.535, 21.854], [2.0, 7.815, 19.961], [0.912, 6.035, 21.853], [0.59, 7.784, 23.666], [9.942, 6.034, 23.246], [8.494, 7.645, 15.257], [4.534, 1.035, 19.119], [8.217, 6.157, 19.391], [9.794, 7.502, 19.515], [4.479, 8.367, 15.081], [4.69, 2.532, 23.244], [8.692, -0.966, 21.662], [2.108, -0.004, 17.792], [8.648, 0.786, 23.621], [8.693, 6.033, 21.662], [4.37, 0.819, 16.819], [2.318, 4.561, 19.944], [7.279, 0.784, 22.146], [3.834, 5.731, 17.832], [4.441, -1.139, 17.743], [1.168, 6.356, 17.521], [3.441, -0.966, 21.657], [6.163, -0.966, 21.854], [9.944, -0.967, 23.245], [0.913, -0.966, 21.85], [2.026, 4.286, 22.14], [4.424, 5.627, 19.691], [5.838, 0.783, 23.671], [7.279, 7.784, 22.143], [3.241, -0.992, 19.456], [6.165, 6.033, 21.853], [9.941, 2.533, 23.248], [8.647, 7.786, 23.619], [0.88, 6.204, 19.396], [3.439, 2.534, 21.66], [0.588, 4.284, 23.668], [10.247, 0.177, 15.623], [8.776, 3.684, 19.318], [1.7, 4.382, 12.072], [8.534, 6.314, 17.368], [7.377, 0.584, 19.975], [3.633, 6.535, 15.661], [8.926, 0.065, 15.39], [2.944, -0.972, 15.415], [8.68, 6.238, 15.849], [3.425, 2.726, 17.442], [6.188, 5.415, 15.136], [0.819, 0.854, 17.994], [5.65, -0.399, 15.389], [4.288, 5.706, 16.56], [4.57, 8.224, 13.067], [2.292, 0.705, 20.163], [10.0, 5.635, 15.4], [1.686, 9.056, 15.086], [5.673, 5.941, 13.879], [5.398, 4.987, 16.182], [3.033, 2.96, 16.093], [8.495, 2.636, 18.573]]}, "run_times": ["melt and quench of 2 cells with the learned potential PET-MAD, 64 runs (166 atoms): 1,981 to 5,864 s each on 4 vCPUs (AMD EPYC, Intel Xeon).", "r²SCAN relaxation, 127 runs (166 atoms): 99 to 917 s each on 16 vCPUs (AMD EPYC, Intel Xeon).", "HSE06 single point, 4 runs (166 atoms): 399 to 1,049 s each on 16 vCPUs (AMD EPYC, Intel Xeon)."]}